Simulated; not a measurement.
{"title": "BH₃(g) → BH₂* + H*, at the two atoms of one dimer (bare Si and bare Ge) on Si(001)-2×1", "sort": "dissociative adsorption", "process": "epitaxy on Si from the vapour, or its doping, pretreatment or contamination", "equation": "BH₃(g) → BH₂* + H*", "surface": "Si(001)-2×1: rows of dimers, eight to a cell. It is clean. The site is the two atoms of one dimer (Si and Ge), which are bare. In the equation, * marks a group on the surface.", "molecules": ["borane"], "series": [{"series": "dissociative adsorption, as the site's atoms change (reaction: BH₃(g) → BH₂* + H*; crystal: Si; face: (001)-2×1; cover of the other sites: none; site: the two atoms of one dimer)", "what_changes": "the site's atoms", "here": "at the two atoms of one dimer (bare Si and bare Ge)"}, {"series": "dissociative adsorption, as the reaction changes (crystal: Si; face: (001)-2×1; cover of the other sites: none; at the two atoms of one dimer (bare Si and bare Ge))", "what_changes": "the reaction", "here": "BH₃(g) → BH₂* + H*"}, {"series": "dissociative adsorption, as the crystal changes (reaction: BH₃(g) → BH₂* + H*; face: (001)-2×1; cover of the other sites: none; strain: that of growth on Si; at the two atoms of one dimer (bare Si and bare Ge))", "what_changes": "the crystal", "here": "Si"}, {"series": "dissociative adsorption, as the cover of the other sites changes (reaction: BH₃(g) → BH₂* + H*; crystal: Si; face: (001)-2×1; at the two atoms of one dimer (bare Si and bare Ge))", "what_changes": "the cover of the other sites", "here": "none"}, {"series": "dissociative adsorption, as the site changes (reaction: BH₃(g) → BH₂* + H*; crystal: Si; face: (001)-2×1; cover of the other sites: none; site's atoms: Si and Ge)", "what_changes": "the site", "here": "at the two atoms of one dimer (bare Si and bare Ge)"}], "method": {"slab": "The slab has 7 atomic layers, and was built at the bulk's r²SCAN+rVV10 lattice constants. Its lowest two layers are held, as is the underside's ending of H. The top's reconstruction and cover were chosen, and weren't tested against others. For this record DFT relaxed all but the 64 held atoms of the slab's 144 (GeSi₁₁₁H₃₂), in a periodic cell of 15.37 by 15.37 Å at 90° (2.36 nm²) that is 25 Å high.", "dft": "Plane-wave PAW DFT in our DFT code, with a cutoff of 510 eV (around which the plane waves fade out), the single k-point (0.25, 0.25), Gaussian smearing of 0.02 eV and a dipole correction. Each gas is one molecule in a box, at the same cutoff. Structures were converged on r²SCAN+rVV10's own forces, to 0.03 eV/Å unless a doubt says otherwise, by our optimiser, in which a learned potential only chooses the next point. Each energy is then a single point with a search for lower electronic states, magnetic ones included. The values in HSE06-D3(BJ), rev-vdW-DF2 and RPBE are such single points on r²SCAN+rVV10's structures, and not those methods' own minima or saddles. RPBE has no dispersion term, so can put a state that dispersion binds, as it does a large adsorbed molecule, far too high.", "search": "Paths were searched with the potential PET-MAD (PET-MAD-S 1.6, learned from r²SCAN without spin), with D3(BJ) added. From 2 choices of reacting atoms it relaxed 204 poses with the bonds half made, tried to climb from 25 of them to saddles, and drove the bonds from 20 other starts, and found 23 paths, repeats included. The choices were of these sorts: BH₂ goes to the Si atom and H to the Ge atom; BH₂ goes to the Ge atom and H to the Si atom. Some of those tries were on this slab with its other bare atoms of group IV capped by H, since the potential can let them catch the fragments. A saddle from there was only a first guess on the bare slab. 7 of the lowest paths were then tried in DFT. The record gives one that runs downhill from the gas if there is one, and otherwise the lowest, preferring those without side reactions. Each saddle has a negative curvature in DFT, and was followed down on both sides. A lower path, or another reaction altogether, may exist. Any barrier between the gas and the path's start wasn't searched for in DFT. For the product, DFT also began from a like step's form, with this step's elements put in and relaxed on a learned potential.", "zero_point_terms": "They are harmonic, from the vibrations of 10 atoms at and around the reacting bonds, with all the others held. Each is for r²SCAN+rVV10's own states, and needn't suit a method whose value is between others.", "warnings": "The optimiser's points go through the program's interface for dynamics, which can warn of a trajectory's energy whenever the search jumps to an unrelated structure. A real change of electronic state at a given structure shows against its single point, and is then listed as a doubt."}, "known_errors": ["This sort of step missed our check against measurements. Against 3 measured activation energies of hydrides' and HCl's sticking on Si(001) and Ge(001), with zero-point terms added and the lowest of our mechanisms for each, r²SCAN+rVV10 was off by 0.33 eV on average (98% of their mean size), and too low in each. On the same structures the error was 0.26 eV (77%) in HSE06-D3(BJ), 0.21 eV (62%) in rev-vdW-DF2, 0.19 eV (57%) in RPBE. An apparent activation energy of sticking is only a rough measure of the saddle's energy from the gas.", "In 94 random steps of this kind, a second search with two to four times the tries found a path more than 0.1 eV lower, or one with no barrier, in 6, where barriers averaged 1.0 eV. Six slower ones hadn't ended, and neither search can find a mechanism that wasn't among its routes.", "On our structures, mostly of non-metals, VASP's single points repeated 133 of r²SCAN+rVV10's barriers to 0.008 eV on average (1% of their mean size), and 159 reaction energies to 0.012 eV (1%). A finer k-mesh moved such values by under 0.01 eV on average (under 1%), and by 0.17 eV at most.", "Energies are electronic ones, extrapolated to no smearing, with no zero-point, thermal or entropy terms and no spin–orbit coupling. They hold for this slab and coverage, and the slab's size wasn't varied for this case."], "doubts": ["Some of these results are doubtful; see the notes after them."], "reacting_bonds": {"site_and_mechanism": "BH₂ goes to the Ge atom and H to the Si atom", "bonds_to_form": ["B145–Ge12", "H146–Si11"], "bonds_to_break": ["B145–H146"]}, "outcome": "One saddle was found on the path.", "values": [{"quantity": "barrier", "definition": "The energy of the saddle less that of the path's start.", "eV": {"r²SCAN+rVV10": 0.11, "HSE06-D3(BJ)": 0.11, "rev-vdW-DF2": 0.11, "RPBE": 0.12}, "agreement": "The slab's 3 methods with dispersion span 0.00 eV, or 0% of r²SCAN+rVV10's value.", "zero_point_term_to_add_eV": {"r²SCAN+rVV10": -0.05}}, {"quantity": "saddle's energy from the gas", "definition": "The energy of the saddle less that of the reactants apart. It's negative where the saddle lies below the gas's level.", "eV": {"r²SCAN+rVV10": -1.74, "HSE06-D3(BJ)": -1.69, "rev-vdW-DF2": -1.47, "RPBE": -1.14}, "agreement": "The slab's 3 methods with dispersion agree on the sign, and span 0.27 eV, or 16% of r²SCAN+rVV10's value. RPBE, without dispersion, has the same sign as r²SCAN+rVV10.", "zero_point_term_to_add_eV": {"r²SCAN+rVV10": 0.06}}, {"quantity": "reverse barrier", "definition": "The energy of the saddle less that of the path's end.", "eV": {"r²SCAN+rVV10": 0.18, "HSE06-D3(BJ)": 0.2, "rev-vdW-DF2": 0.24, "RPBE": 0.17}, "agreement": "The slab's 3 methods with dispersion span 0.06 eV, or 33% of r²SCAN+rVV10's value.", "zero_point_term_to_add_eV": {"r²SCAN+rVV10": -0.02}}, {"quantity": "adsorption energy", "definition": "The energy of the path's start less that of the reactants apart. It's negative where the gas binds. In that state Ge12–B145 formed already, though none of the step's bonds has parted. Only places near the reacting sites were searched.", "eV": {"r²SCAN+rVV10": -1.85, "HSE06-D3(BJ)": -1.8, "rev-vdW-DF2": -1.58, "RPBE": -1.26}, "agreement": "The slab's 3 methods with dispersion agree on the sign, and span 0.27 eV, or 15% of r²SCAN+rVV10's value. RPBE, without dispersion, has the same sign as r²SCAN+rVV10.", "zero_point_term_to_add_eV": {"r²SCAN+rVV10": 0.11}}, {"quantity": "reaction energy", "definition": "The energy of the path's end less that of the reactants apart. It's negative where the step releases energy. The product is the minimum in which this path ends, and may not be the lowest.", "eV": {"r²SCAN+rVV10": -1.93, "HSE06-D3(BJ)": -1.89, "rev-vdW-DF2": -1.72, "RPBE": -1.31}, "agreement": "The slab's 3 methods with dispersion agree on the sign, and span 0.21 eV, or 11% of r²SCAN+rVV10's value. RPBE, without dispersion, has the same sign as r²SCAN+rVV10.", "zero_point_term_to_add_eV": {"r²SCAN+rVV10": 0.08}}, {"quantity": "reaction energy to the lowest product found", "definition": "The same equation's energy, to the lowest product found, which DFT relaxed from a form that this or a like step had reached. This case's series take this value. Its route or site, before it relaxed: BH₂ goes to the Ge atom and H to the Si atom. In it Si11 is bonded to H146, Si27, Si23 and Ge12; Ge12 is bonded to B145, Si24, Si11 and Si28; B145 is bonded to H148, H147, Ge12, Si28 and Si16; H146 is bonded to Si11.", "eV": {"r²SCAN+rVV10": -2.19, "HSE06-D3(BJ)": -2.1, "rev-vdW-DF2": -1.93, "RPBE": -1.52}, "agreement": "The slab's 3 methods with dispersion agree on the sign, and span 0.26 eV, or 12% of r²SCAN+rVV10's value. RPBE, without dispersion, has the same sign as r²SCAN+rVV10."}], "rate_constants": {"about": "log₁₀ of rates in s⁻¹ over one saddle at one site, by harmonic transition-state theory. Each takes its method's energies, and r²SCAN+rVV10's quantum vibrations of the atoms that the zero-point terms cover, with those under 50 cm⁻¹ raised to that. The spread is that of the methods with dispersion. It isn't the whole error, since tunnelling, other paths, anharmonic motion and the other atoms' entropy are left out. None is given where a barrier is too low for the theory, or from a molecule that the method binds by under 3kT. They haven't been checked against measurements, and aren't rates of growth or etching.", "tables": [{"of": "Backwards from the path's end over the saddle.", "rates": [{"celsius": 400, "log10_per_second": {"r²SCAN+rVV10": 11.7, "HSE06-D3(BJ)": 11.6, "rev-vdW-DF2": 11.3, "RPBE": 11.8}, "spread_in_decades": 0.4}, {"celsius": 600, "log10_per_second": {"r²SCAN+rVV10": 12.1, "HSE06-D3(BJ)": 12.0, "rev-vdW-DF2": 11.7, "RPBE": 12.1}, "spread_in_decades": 0.4}, {"celsius": 800, "log10_per_second": {"r²SCAN+rVV10": 12.3, "HSE06-D3(BJ)": 12.2, "rev-vdW-DF2": 12.0, "RPBE": 12.3}, "spread_in_decades": 0.3}, {"celsius": 1000, "log10_per_second": {"r²SCAN+rVV10": 12.4, "HSE06-D3(BJ)": 12.4, "rev-vdW-DF2": 12.2, "RPBE": 12.5}, "spread_in_decades": 0.2}]}]}, "notes": ["HSE06-D3(BJ)'s values are less sure, since the program warned of the surface before the step, the path's start, the saddle and the path's end (dispersion reference change)."], "states": {"about": "All of these are r²SCAN+rVV10's, unless a key names another method. An atom's number is its place in the cell, and a bonded neighbour is any atom within about 1.3 times the sum of the covalent radii, which at a saddle can be a mere contact. Energies count from the surface before the step, with any arriving gas far away. An imaginary wavenumber is from DFT's curvature along a direction that the optimiser's model gave, so its size is a lower limit. Stiff vibrations are the harmonic ones above 1300 cm⁻¹, of the atoms around the reacting bonds alone. Bader's charges are left out where their basins were doubtful, and on a slab with covalent bonds between like atoms, where their signs can mislead. Löwdin's are on another scale, and are too positive by the electrons that their orbitals miss, as their mean shows. A slab's gap and edges are those of the whole thin slab at its k-points, surface states and underside included, so they aren't the material's own. Those points omit Γ, so they can overstate even the slab's gap, and serve only to compare states. Where a molecule has no bound empty level, its LUMO is a state of its box. The dipole is the whole cell's, and is positive where its positive end is on top.", "in_order": [{"state": "the surface before the step", "is": "a minimum", "bonded_neighbours_Å": {"Si11": "Si23 2.33, Si27 2.33, Ge12 2.45", "Ge12": "Si11 2.45, Si24 2.47, Si28 2.47"}, "loewdin_charges_e": {"Si11": 0.27, "Ge12": -0.16, "mean of all atoms": 0.04}, "gap_eV": {"r²SCAN+rVV10": 0.59, "HSE06-D3(BJ)": 0.97}, "band_edges_from_the_vacuum_eV": {"r²SCAN+rVV10": {"highest_filled": -5.33, "lowest_empty": -4.74}, "HSE06-D3(BJ)": {"highest_filled": -5.49, "lowest_empty": -4.53}}, "dipole_e_Å": -0.3}, {"state": "the arriving gas", "is": "a molecule of BH₃", "lengths_Å": {"B145–H146": 1.19}, "stiff_vibrations_per_cm": [2560, 2691, 2692], "bonded_neighbours_Å": {"B145": "H147 1.19, H148 1.19, H146 1.19", "H146": "B145 1.19"}, "loewdin_charges_e": {"B145": 0.02, "H146": 0.06, "mean of all atoms": 0.05}, "homo_lumo_gap_eV": {"r²SCAN+rVV10": 6.27, "HSE06-D3(BJ)": 7.17}}, {"state": "the path's start", "is": "a minimum", "energy_eV": -1.85, "lengths_Å": {"B145–Ge12": 2.1, "H146–Si11": 1.61, "B145–H146": 1.4}, "stiff_vibrations_per_cm": [1388, 1711, 2550, 2653], "bonded_neighbours_Å": {"Si11": "H146 1.61, B145 2.25, Si23 2.35, Si27 2.35, Ge12 2.47", "Ge12": "B145 2.10, Si24 2.40, Si28 2.40, Si11 2.47", "B145": "H147 1.19, H148 1.19, H146 1.40, Ge12 2.10, Si11 2.25", "H146": "B145 1.40, Si11 1.61"}, "loewdin_charges_e": {"Si11": 0.33, "Ge12": 0.05, "B145": -0.43, "H146": 0.1, "mean of all atoms": 0.04}, "gap_eV": {"r²SCAN+rVV10": 0.63, "HSE06-D3(BJ)": 1.01}, "dipole_e_Å": -0.35, "other_bonds_since_the_reactants": "Si11–B145 formed"}, {"state": "the saddle", "is": "a saddle", "energy_eV": -1.74, "lengths_Å": {"B145–Ge12": 2.01, "H146–Si11": 1.52, "B145–H146": 1.95}, "angles_deg": {"H146–B145–Ge12": 107, "B145–H146–Si11": 88}, "imaginary_wavenumber_per_cm": 308, "stiff_vibrations_per_cm": [2046, 2576, 2687], "bonded_neighbours_Å": {"Si11": "H146 1.52, Si23 2.35, Si27 2.35, B145 2.44, Ge12 2.54", "Ge12": "B145 2.01, Si28 2.39, Si24 2.39, Si11 2.54", "B145": "H147 1.19, H148 1.19, Ge12 2.01, Si11 2.44", "H146": "Si11 1.52"}, "loewdin_charges_e": {"Si11": 0.23, "Ge12": 0.1, "B145": -0.31, "H146": 0.02, "mean of all atoms": 0.04}, "gap_eV": {"r²SCAN+rVV10": 0.64, "HSE06-D3(BJ)": 1.02}, "dipole_e_Å": -0.33}, {"state": "the path's end", "is": "a minimum", "energy_eV": -1.93, "lengths_Å": {"B145–Ge12": 1.98, "H146–Si11": 1.5, "B145–H146": 2.87}, "stiff_vibrations_per_cm": [2105, 2489, 2577], "bonded_neighbours_Å": {"Si11": "H146 1.50, B145 2.08, Si27 2.35, Si23 2.35", "Ge12": "B145 1.98, Si28 2.38, Si24 2.38", "B145": "H148 1.20, H147 1.20, Ge12 1.98, Si11 2.08", "H146": "Si11 1.50"}, "loewdin_charges_e": {"Si11": 0.35, "Ge12": 0.38, "B145": -0.64, "H146": -0.05, "mean of all atoms": 0.04}, "gap_eV": {"r²SCAN+rVV10": 0.62, "HSE06-D3(BJ)": 0.99}, "dipole_e_Å": -0.42, "other_bonds_since_the_reactants": "Si11–B145 formed, and Si11–Ge12 parted"}]}, "structures": {"about": "Positions in Å of the reacting groups and the atoms that hold them, with the vacuum along +z. The slab is periodic in its plane, so two bonded atoms may be printed a cell apart. The minima and saddles are r²SCAN+rVV10's.", "the path's start": "Si11 8.49 7.69 14.75; Ge12 10.93 7.69 15.13; Si23 7.82 5.65 13.80; Si24 11.41 5.78 13.76; Si27 7.82 9.73 13.80; Si28 11.41 9.60 13.76; B145 9.56 7.69 16.73; H146 8.22 7.69 16.33; H147 9.58 8.73 17.30; H148 9.58 6.64 17.30", "the saddle": "Si11 8.36 7.69 14.89; Ge12 10.89 7.69 15.08; Si23 7.82 5.67 13.80; Si24 11.41 5.77 13.75; Si27 7.82 9.70 13.80; Si28 11.41 9.61 13.75; B145 9.86 7.69 16.81; H146 7.96 7.69 16.35; H147 9.70 8.74 17.35; H148 9.70 6.64 17.35", "the path's end": "Si11 7.86 7.69 15.15; Ge12 10.93 7.69 15.04; Si23 7.75 5.75 13.82; Si24 11.48 5.77 13.76; Si27 7.76 9.62 13.82; Si28 11.48 9.61 13.76; B145 9.51 7.69 16.42; H146 6.66 7.69 16.05; H147 9.43 8.73 17.02; H148 9.44 6.64 17.01"}, "notes_on_the_results": {"doubts": ["The program warned of the lowest product in HSE06-D3(BJ) (dispersion reference change).", "By the path's end, Si11–Ge12 parted too. The equation doesn't show that, and the energies include it."]}, "run_times": ["relaxations with the learned potential PET-MAD and D3(BJ) (144 atoms): 45 s on 8 vCPUs (Intel Xeon).", "r²SCAN+rVV10 relaxation in our DFT code, with the learned potential PET-MAD choosing the steps, 7 runs (144 to 148 atoms): 54 to 263 s each on 16 vCPUs (AMD EPYC, AMD EPYC 9755).", "r²SCAN+rVV10 single point in our DFT code, with a search for lower electronic states, 10 runs (144 to 148 atoms): 119 to 367 s each on 16 vCPUs (AMD EPYC, AMD EPYC 9755, Intel Xeon 6975P-C).", "search for the step's paths with the learned potential PET-MAD and D3(BJ), 2 runs (148 to 162 atoms): 3,095 to 3,333 s each on 16 vCPUs (AMD EPYC, Intel Xeon).", "r²SCAN+rVV10 relaxation of a molecule in our DFT code, with the learned potential PET-MAD choosing the steps (4 atoms): 18 s on 8 vCPUs (AMD EPYC).", "r²SCAN+rVV10 single point of a molecule in our DFT code, with a search for lower electronic states (4 atoms): 20 s on 8 vCPUs (AMD EPYC).", "r²SCAN+rVV10 search for saddles and their ends in our DFT code, with the learned potential PET-MAD choosing the steps (148 atoms): 2,038 s on 16 vCPUs (Intel Xeon).", "rev-vdW-DF2 single point in our DFT code, with a search for lower electronic states, 2 runs (144 to 148 atoms): 67 to 154 s each on 16 vCPUs (AMD EPYC, AMD EPYC 9755).", "RPBE single point in our DFT code, with a search for lower electronic states, 2 runs (144 to 148 atoms): 48 to 134 s each on 16 vCPUs (AMD EPYC, AMD EPYC 9755).", "HSE06-D3(BJ) single point in our DFT code, with a search for lower electronic states (148 atoms): 22 s on one H100.", "rev-vdW-DF2 single point of a molecule in our DFT code, with a search for lower electronic states (4 atoms): 9 s on 8 vCPUs (AMD EPYC).", "RPBE single point of a molecule in our DFT code, with a search for lower electronic states (4 atoms): 6 s on 8 vCPUs (AMD EPYC).", "HSE06-D3(BJ) single point of a molecule in our DFT code, with a search for lower electronic states (4 atoms): 12 s on 8 vCPUs (AMD EPYC).", "HSE06-D3(BJ) single point in our DFT code, with a search for lower electronic states (144 atoms): 21 s on one H200.", "rev-vdW-DF2 single points on 3 structures in our DFT code, with a search for lower electronic states (148 atoms): 326 s on 16 vCPUs (AMD EPYC).", "RPBE single points on 3 structures in our DFT code, with a search for lower electronic states (148 atoms): 260 s on 16 vCPUs (AMD EPYC).", "HSE06-D3(BJ) single points on 3 structures in our DFT code, with a search for lower electronic states (148 atoms): 67 s on one H200.", "r²SCAN+rVV10 force constants by finite differences in our DFT code, 4 runs (144 to 148 atoms): 310 to 919 s each on 16 vCPUs (AMD EPYC).", "r²SCAN+rVV10 force constants by finite differences in our DFT code (4 atoms): 39 s on 8 vCPUs (AMD EPYC)."]}